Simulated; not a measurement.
{"formula": "InAs", "crystal": "InAs", "space_group": "F-43m", "property": "how much a point defect lowers the lattice thermal conductivity", "of": {"defect": "Ta on In's site", "site": "4a (0, 0, 0)", "charge": 2, "unpaired_electrons": 0, "guest's_distance_from_that_site_in_r²SCAN_Å": 0.0, "masses_amu": {"Ta": 180.9, "In": 114.8}, "1e20_per_cm3_as_percent_of_the_atoms": 0.29}, "series": ["Defects on In's site in InAs, at a charge of +2, as scatterers of heat", "Ta on In's site in InAs, at each charge, as a scatterer of heat", "Ta on In's site in different crystals, at a charge of +2, as a scatterer of heat"], "method": {"programs": "VASP 6.6.1 for the forces, phono3py 4.13 for three-phonon scattering and the Boltzmann equation, FourPhonon 1.3 for four-phonon scattering, and our own scripts for the sum over the three lowest branches, isotope scattering (by Tamura's formula), relaxations, force constants and T-matrix", "steps": ["The defect's spin and starting structure were taken from a separate search of ours in VASP, among several structures. By that search's energies in r²SCAN+rVV10, set against HSE06's band edges, this is its stable charge for Fermi levels from 0 to 0.38 eV above the valence-band top, in a gap of 0.43 eV.", "It was relaxed in r²SCAN in supercells of 64 and 216 sites, and from r²SCAN's structure in HSE06 and in PBEsol in 64, each at that method's own lattice constants, in a uniform background charge. Since one k-point can distort a defect in the small supercell, r²SCAN relaxed it there with 4 symmetric ones, and the force that one alone then leaves was taken out of the other two methods' relaxations. Its distances and stretching constants are given for the large supercell in r²SCAN, and for the small one in the other two.", "In each of those, force constants were calculated for the guest and its first neighbours, and for any far-moved or spin-bearing atoms and their neighbours, by moves of ±0.02 Å, with symmetry used for equivalent atoms. In r²SCAN's small supercell that was done for the nearest 17 atoms, out to about the second neighbours, and every method takes the outer ones' part from there. HSE06 and PBEsol take the change from the small supercell to the large one from r²SCAN. Further out, to about 12 Å, the change in the force constants comes from the defect's strain and the pure crystal's third-order constants.", "Each phonon's rate of scattering is the T-matrix's, which holds to all orders for one defect in an endless crystal (after Mingo and others, 2010). It's averaged over the defect's orientations, multiplied by the concentration, and added to the phonon's other rates. A rate that is given for a frequency is a weighted mean over the phonons within about 12% of it, each scaled to it as the fourth power (or within about 20% and as the square, for the pure crystal's). So near a sharp resonance it can be far from the rate at that very frequency. Mass and bonds interfere, so their separate parts don't add up to the whole. A resonance here is a frequency at which one scattering channel's phase shift rises through an odd multiple of π/2, where that channel scatters as strongly as it can. It may be sharp or very broad, and is counted only if the shift goes on by at least 0.1π before it falls back. The shifts are found with the crystal's spectrum smoothed over about 0.2% of its highest frequency, so a resonance that needs a sharper feature of that spectrum, such as a flat band's edge, isn't counted. In 200 tests on coarser grids of frequencies and wavevectors, 96% gave the same result within 3%. In the others the lowest resonance moved by up to 60%, or was found on only one grid.", "The pure crystal was relaxed in each method, at 0 K and with no thermal expansion. HSE06's was relaxed in r²SCAN with the hybrid's change in the forces and stress added, as found in a supercell of 64 atoms.", "Its harmonic force constants come from moving each atom by ±0.02 Å, in r²SCAN in a supercell of 216 atoms. HSE06's and PBEsol's are those, plus the method's own difference from r²SCAN in 64 atoms. Each supercell has one k-point, away from Γ, and a cutoff of 420 eV. The host's In has its d shell in the PAW core. The dipoles' long-range part has VASP's Born charges in PBEsol, and the electronic permittivity in HSE06 from our DFT code. It's multiplied by 1.01 in HSE06 and 0.86 in PBEsol, as fitted to their distant force constants.", "Its third- and fourth-order constants were fitted to the forces in small, randomly shaken supercells, in r²SCAN and in PBEsol. HSE06 has no fit of its own. It takes r²SCAN's, with the third order multiplied by 1.03, the ratio of the two methods' cubic forces in one shaken supercell.", "The conductivity is the lattice's alone, with three-phonon, four-phonon and natural isotope scattering, and is a mean over directions unless one is named. Relaxation times were summed over a mesh of 29,791 wavevectors, except in the three lowest branches, which our own script summed over 6,000 distinct ones that crowd towards Γ. There the three- and four-phonon rates are interpolated, with the three-phonon ones near Γ calculated on meshes two and four times as fine. For longer waves than were calculated, both are taken to fall as the square of the frequency. What the full solution of the Boltzmann equation adds to the relaxation times' result was taken from a mesh of 9,261 wavevectors, and the tunnelling between branches was added."], "known_error": "This method missed our pass mark against measurements at 300 K. For 11 impurities that give few free carriers, r²SCAN's added thermal resistivity is typically off by a factor of 1.6, either way, where the mark was 1.5. The worst three are off by 2.5 to 3, and the conductivity itself typically by 22%. Of 21 pairs of their samples that differ clearly, 15 are in the right order. A twelfth impurity gave no result. It's much worse for dopants that give free carriers. For five in Si, 3C-SiC and GaN, the measured added resistivity is typically four times r²SCAN's, and can be far more, probably because the carriers' own scattering is left out. So these values aren't those of a crystal with that many free carriers. The change in the force constants is cut off beyond the nearest atoms, in every method alike. Against r²SCAN's own forces for a frozen sound wave, on ten dopants, that put the bonds' part of the scattering off by about 10% in the middle of the acoustic band, and by a typical factor of 1.5 (2.7 at worst) at the lowest frequencies tested, either way. Against published calculations of 12 defects, r²SCAN's added resistivity is within 40% for nine. For three shallow dopants it's about two to four times smaller than theirs, which we haven't explained."}, "results": {"r²SCAN": {"mean_conductivity_at_300_K_without_free_carriers_W_per_m_K": {"pure": 25.3, "1e17 per cm³": 25.3, "1e18 per cm³": 25.0, "1e19 per cm³": 22.9, "1e20 per cm³": 14.8, "1e21 per cm³": 6.74}, "defects_per_cm3_that_lower_it_by": {"a tenth": 1.1e+19, "half": 1.6e+20}, "with_1e20_defects_per_cm3": {"fall_at_300_K_percent": 42, "added_thermal_resistivity_at_300_K_m_K_per_kW": 28, "conductivity_at_300_K_with_part_of_the_scattering_W_per_m_K": {"the change of mass alone": 20.2, "the change of the bonds alone": 15.5}, "other_conductivities_W_per_m_K": {"at 200 K": {"pure": 42.9, "with_defects": 20.6}, "at 400 K": {"pure": 17.5, "with_defects": 11.5}, "at 600 K": {"pure": 10.3, "with_defects": 7.85}, "with boundaries that limit free paths to 20 nm, at 300 K": {"pure": 3.37, "with_defects": 2.54}, "with boundaries that limit free paths to 100 nm, at 300 K": {"pure": 7.73, "with_defects": 4.92}, "with boundaries that limit free paths to 1000 nm, at 300 K": {"pure": 16.4, "with_defects": 9.0}}, "below_which_half_of_the_heat_is_carried_by_relaxation_times_at_300_K": {"frequency_THz": {"pure": 1.1}, "free_path_nm": {"pure": 420}}, "mean_scattering_rates_of_phonons_at_300_K_per_ns": {"0.5 THz": {"by_the_defects": 0.14, "by_their_mass_alone": 0.024, "by_their_bonds_alone": 0.12, "in_the_pure_crystal": 2.8}, "1 THz": {"by_the_defects": 6.4, "by_their_mass_alone": 1.0, "by_their_bonds_alone": 5.4, "in_the_pure_crystal": 5.0}, "1.5 THz": {"by_the_defects": 38, "by_their_mass_alone": 17, "by_their_bonds_alone": 38, "in_the_pure_crystal": 29}, "2 THz": {"by_the_defects": 56, "by_their_mass_alone": 7.4, "by_their_bonds_alone": 71, "in_the_pure_crystal": 100}}}, "lowest_resonance": "none up to 2.8 THz, below which over 90% of the pure crystal's heat is carried", "the_guest's_neighbours": [{"to": "4 As", "distance_Å": 2.49, "stretching_constant_eV_per_Å2": 8.9}], "In's_neighbours_in_the_pure_crystal": [{"to": "4 As", "distance_Å": 2.65, "stretching_constant_eV_per_Å2": 5.2}], "principal_stiffnesses_against_moving_that_atom_alone_eV_per_Å2": {"Ta": [16.2, 16.2, 16.2], "In in the pure crystal": [8.2, 8.2, 8.2]}}, "HSE06": {"mean_conductivity_at_300_K_without_free_carriers_W_per_m_K": {"pure": 28.4, "1e17 per cm³": 28.4, "1e18 per cm³": 28.0, "1e19 per cm³": 25.1, "1e20 per cm³": 15.2, "1e21 per cm³": 6.82}, "defects_per_cm3_that_lower_it_by": {"a tenth": 8.2e+18, "half": 1.2e+20}, "with_1e20_defects_per_cm3": {"fall_at_300_K_percent": 47, "added_thermal_resistivity_at_300_K_m_K_per_kW": 31, "conductivity_at_300_K_with_part_of_the_scattering_W_per_m_K": {"the change of mass alone": 22.6, "the change of the bonds alone": 16.0}, "other_conductivities_W_per_m_K": {"at 200 K": {"pure": 47.7, "with_defects": 21.0}, "at 400 K": {"pure": 19.9, "with_defects": 12.0}, "at 600 K": {"pure": 11.9, "with_defects": 8.39}, "with boundaries that limit free paths to 20 nm, at 300 K": {"pure": 3.5, "with_defects": 2.55}, "with boundaries that limit free paths to 100 nm, at 300 K": {"pure": 8.21, "with_defects": 4.88}, "with boundaries that limit free paths to 1000 nm, at 300 K": {"pure": 18.0, "with_defects": 8.97}}, "below_which_half_of_the_heat_is_carried_by_relaxation_times_at_300_K": {"frequency_THz": {"pure": 1.1}, "free_path_nm": {"pure": 470}}, "mean_scattering_rates_of_phonons_at_300_K_per_ns": {"0.5 THz": {"by_the_defects": 0.16, "by_their_mass_alone": 0.021, "by_their_bonds_alone": 0.13, "in_the_pure_crystal": 2.5}, "1 THz": {"by_the_defects": 6.3, "by_their_mass_alone": 0.76, "by_their_bonds_alone": 5.3, "in_the_pure_crystal": 4.1}, "1.5 THz": {"by_the_defects": 46, "by_their_mass_alone": 17, "by_their_bonds_alone": 44, "in_the_pure_crystal": 23}, "2 THz": {"by_the_defects": 61, "by_their_mass_alone": 8.2, "by_their_bonds_alone": 73, "in_the_pure_crystal": 88}}}, "lowest_resonance": "none up to 2.9 THz, below which over 90% of the pure crystal's heat is carried", "the_guest's_neighbours": [{"to": "4 As", "distance_Å": 2.49, "stretching_constant_eV_per_Å2": 8.7}], "In's_neighbours_in_the_pure_crystal": [{"to": "4 As", "distance_Å": 2.65, "stretching_constant_eV_per_Å2": 5.3}], "principal_stiffnesses_against_moving_that_atom_alone_eV_per_Å2": {"Ta": [16.4, 16.4, 16.4], "In in the pure crystal": [8.4, 8.4, 8.4]}}, "PBEsol": {"mean_conductivity_at_300_K_without_free_carriers_W_per_m_K": {"pure": 21.6, "1e17 per cm³": 21.5, "1e18 per cm³": 21.3, "1e19 per cm³": 19.1, "1e20 per cm³": 11.9, "1e21 per cm³": 5.46}, "defects_per_cm3_that_lower_it_by": {"a tenth": 8.6e+18, "half": 1.4e+20}, "with_1e20_defects_per_cm3": {"fall_at_300_K_percent": 45, "added_thermal_resistivity_at_300_K_m_K_per_kW": 38, "conductivity_at_300_K_with_part_of_the_scattering_W_per_m_K": {"the change of mass alone": 17.6, "the change of the bonds alone": 12.4}, "other_conductivities_W_per_m_K": {"at 200 K": {"pure": 37.1, "with_defects": 16.7}, "at 400 K": {"pure": 14.6, "with_defects": 9.22}, "at 600 K": {"pure": 8.51, "with_defects": 6.29}, "with boundaries that limit free paths to 20 nm, at 300 K": {"pure": 3.21, "with_defects": 2.3}, "with boundaries that limit free paths to 100 nm, at 300 K": {"pure": 7.06, "with_defects": 4.17}, "with boundaries that limit free paths to 1000 nm, at 300 K": {"pure": 14.2, "with_defects": 7.24}}, "below_which_half_of_the_heat_is_carried_by_relaxation_times_at_300_K": {"frequency_THz": {"pure": 1.0}, "free_path_nm": {"pure": 360}}, "mean_scattering_rates_of_phonons_at_300_K_per_ns": {"0.5 THz": {"by_the_defects": 0.28, "by_their_mass_alone": 0.029, "by_their_bonds_alone": 0.25, "in_the_pure_crystal": 3.2}, "1 THz": {"by_the_defects": 17, "by_their_mass_alone": 1.7, "by_their_bonds_alone": 15, "in_the_pure_crystal": 7.5}, "1.5 THz": {"by_the_defects": 61, "by_their_mass_alone": 12, "by_their_bonds_alone": 62, "in_the_pure_crystal": 40}, "2 THz": {"by_the_defects": 48, "by_their_mass_alone": 7.6, "by_their_bonds_alone": 67, "in_the_pure_crystal": 110}}}, "lowest_resonance": "none up to 2.6 THz, below which over 90% of the pure crystal's heat is carried", "the_guest's_neighbours": [{"to": "4 As", "distance_Å": 2.49, "stretching_constant_eV_per_Å2": 8.9}], "In's_neighbours_in_the_pure_crystal": [{"to": "4 As", "distance_Å": 2.65, "stretching_constant_eV_per_Å2": 5.2}], "principal_stiffnesses_against_moving_that_atom_alone_eV_per_Å2": {"Ta": [16.0, 16.0, 16.0], "In in the pure crystal": [7.9, 7.9, 7.9]}}}, "agreement": "At 300 K, 1e20 of these defects per cm³ lower the mean conductivity by 42% in r²SCAN, 47% in HSE06 and 45% in PBEsol. So the methods roughly agree on the added resistivity, whose largest value is 1.33 times the smallest. Beside that of the In that it replaces, the guest's mean stiffness is 99% higher in r²SCAN, 95% higher in HSE06 and 102% higher in PBEsol. In every method the change of the bonds alone scatters more than that of mass. None of them has a resonance in the range that was searched.", "structure": {"host": {"cell_in_Å": {"r²SCAN": {"a": 6.131}, "HSE06": {"a": 6.109}, "PBEsol": {"a": 6.123}}, "sites_in_r²SCAN": [["In", "4a", 0.0, 0.0, 0.0], ["As", "4c", 0.25, 0.25, 0.25]], "starting_structure": "a measured one from the Crystallography Open Database"}, "the_guest's_place_in_r²SCAN_as_fractions_of_the_cell": [0.0, 0.0, 0.0], "nearby_atoms_in_r²SCAN_in_Å_from_the_guest_with_x_along_a_and_y_in_the_plane_of_a_and_b": [["Ta", 0.0, 0.0, 0.0], ["As", 1.44, 1.44, 1.44], ["As", -1.44, -1.44, 1.44], ["As", -1.44, 1.44, -1.44], ["As", 1.44, -1.44, -1.44], ["In", 3.08, 3.08, -0.04], ["In", -3.08, -3.08, -0.04], ["In", -3.08, -0.04, -3.08], ["In", 0.04, 3.08, -3.08], ["In", 3.08, -0.04, 3.08], ["In", 0.04, -3.08, 3.08], ["In", 3.08, -3.08, 0.04], ["In", -0.04, -3.08, -3.08], ["In", 3.08, 0.04, -3.08], ["In", -3.08, 3.08, 0.04], ["In", -3.08, 0.04, 3.08], ["In", -0.04, 3.08, 3.08]]}, "notes": {"on all the methods": ["These values are for this defect alone, spread at random, with no clusters or precipitates. The higher concentrations may be far more than the crystal can dissolve.", "A charged defect comes with free carriers or with other defects that balance its charge, and their own scattering is left out, as is any heat that carriers conduct. For a shallow dopant, the free carriers can scatter more than the dopant does.", "The charge's pull on the ions is included only within the supercell. In 16 tests in r²SCAN, carrying it on to 11 Å by Coulomb's law typically raised the added resistivity by about 10% (from −4 to +21%), so it's probably a little low here, unless other charges screen that pull. The rates at the lowest frequencies typically rose by half, and at most nearly threefold, while some others fell. In 56 more tests it moved the lowest resonance by over 10% in about a tenth, and at most by a factor of two.", "Spin–orbit coupling is left out.", "In r²SCAN, the added resistivity at 1e20 per cm³ changes by 1.9% without the finest mesh of wavevectors, by relaxation times, and by 22% if the second neighbours' own force constants come from the strain alone. So the change in the bonds reaches far, and some of it probably lies beyond the atoms that were moved.", "In the small supercell, one k-point leaves a force of up to 0.12 eV/Å in r²SCAN on the structure that was relaxed with several. So the defect feels its periodic images strongly there, and the other methods' differences from r²SCAN are less sure.", "The pure crystal's band gap closes, or nearly so, at Γ in r²SCAN and PBEsol. The supercells' k-points avoid Γ, and have a gap.", "The pure crystal's own force constants and scattering rates were calculated once beforehand, in 125 core-hours, which the runs below leave out.", "VASP prints its BRMIX warning once in a charged cell's first, rough run, since that starts from neutral atoms' density. That one is harmless."], "on r²SCAN": ["Left free, it lost some of the symmetry of r²SCAN's structure in the small supercell, but gained under 1 meV by that. The single k-point lacks that symmetry too and is the likely cause, so it was relaxed again with the symmetry held, and that is the structure used."]}, "run_times": ["r²SCAN relaxation in VASP, 5 runs (64 to 216 atoms): 725 to 1,640 s each on 32 vCPUs (AMD EPYC).", "r²SCAN relaxation in VASP (64 atoms): 74 s on 16 vCPUs (Intel Xeon).", "r²SCAN force constants in VASP (64 atoms): 1,074 s on 16 vCPUs (AMD EPYC).", "the change in the force constants, and the supercell's stability, 4 runs: 1 to 2 s each on 4 vCPUs (AMD EPYC, Intel Xeon).", "r²SCAN force constants in VASP, 2 runs (216 atoms): 1,708 to 2,157 s each on 32 vCPUs (AMD EPYC).", "the T-matrix, and the Boltzmann equation in phono3py, 3 runs: 243 to 482 s each on 16 vCPUs (AMD EPYC, Intel Xeon).", "the scattering's phase shifts, for any resonances, 3 runs: 67 to 110 s each on 16 vCPUs (AMD EPYC, Intel Xeon).", "HSE06 relaxation in VASP (64 atoms): 551 s on 16 vCPUs (AMD EPYC).", "HSE06 force constants in VASP (64 atoms): 1,748 s on 16 vCPUs (AMD EPYC).", "PBEsol relaxation in VASP, 2 runs (64 atoms): 372 to 400 s each on 16 vCPUs (AMD EPYC, Intel Xeon).", "PBEsol force constants in VASP (64 atoms): 234 s on 16 vCPUs (AMD EPYC)."]}